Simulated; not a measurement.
{"reaction": "[ZrEt4]2 → 2 ZrEt4", "what": "Splitting the dimer of tetraethylzirconium, in the gas", "ligands": {"Et": "ethyl"}, "about": "Each species is calculated as one uncharged molecule in vacuum, in its lowest form found, whatever its form in a real solid, liquid or vapour. Molecules are chosen to fill series, and some have never been made.", "series": ["Splitting the dimer of MEt4, in the gas", "Splitting the dimer of ZrZ4, in the gas"], "method": {"program": "The DFT code, in Gaussian basis sets, with all electrons and scalar relativity (X2C).", "structures": "Shapes, conformers and spins were searched with the learned potential OrbMol-v2. The lowest few of each spin were then relaxed in PBE0-D3(BJ), which also gave the harmonic vibrations. That used x2c-TZVPPall on C and H, and the energies' basis on other atoms.", "energies": "Single points on those structures, each with a search for lower electronic states, in x2c-TZVPPall (quadruple zeta from K on) with added diffuse functions, and with no counterpoise correction. Open shells are unrestricted, and so is a singlet where that lowers it. Each species has the spin that is lowest in ωB97M-V, which is the main method. ωB97M(2) is a double hybrid.", "thermal_terms": "An ideal gas at 1 bar, of rigid rotors with PBE0-D3(BJ)'s unscaled harmonic vibrations. The entropy of modes under about 100 cm⁻¹ is damped by Grimme's formula. Only one conformer counts, so entropies and free energies of floppy molecules are rough. All the methods share these terms, and the spin–orbit shift.", "charges_and_bond_orders": "Intrinsic charges and spin populations come from the DFT code's own form of intrinsic atomic orbitals, and bond orders are Wiberg–Mayer indices in similar orbitals.", "spin_orbit_coupling": "Its shift is that of self-consistent two-component PBE0, in a triple-zeta basis with spin–orbit core potentials on heavy atoms. A light degenerate radical has its first-order lowering instead, and a free F, Cl or Br atom has its hydride's shift plus that lowering (an atom's from the DFT code's built-in PBE atom)."}, "check_against_measurements": "This reaction counts as unchecked, as the check had too few cases like it. On 20 measured enthalpies of splitting dimers (halides of Li, Na, K, Al, Ga, In, Sn and Fe, and Al2Me6), ωB97M-V is off by a mean of 5 kJ/mol (3.1%), and passes the marks that were set beforehand.", "check_of_the_search": "Of 139 random reactions that were searched again, with 2.5 times the effort and other random starts, 0 of 263 species and 2 of 32 saddles came out over 4 kJ/mol lower. The largest fall in a barrier was 41 kJ/mol (13%). The reaction enthalpies moved by a mean of 0.1 kJ/mol (0.04%). That leaves out 1 whose repeat hadn't ended.", "products_less_reactants": {"enthalpy_at_298_K_kJ_per_mol": {"ωB97M-V": 80.8, "PBE0-D3(BJ)": 62.0, "r²SCAN-D4": 50.4, "ωB97M(2)": 89.1}, "agreement": "The 4 values agree on its sign. They span 39 kJ/mol, or 48% of ωB97M-V's.", "its_parts_kJ_per_mol": {"ωB97M-V electronic energy": 93.8, "spin–orbit shift": -0.2, "PBE0-D3(BJ) zero-point energy": -21.5, "heating to 298 K": 8.6}, "PBE0-D3(BJ)_entropy_at_298_K_J_per_mol_K": 298, "ωB97M-V_Gibbs_energy_at_1_bar_kJ_per_mol": {"298 K": -8, "500 K": -62, "700 K": -114}, "D3(BJ)_dispersion's_part_of_PBE0's_value_kJ_per_mol": 64.2}, "ceilings_on_the_rate": {"method": "A rough ceiling, as no path was searched: the equilibrium constant, times the rate at which the two products would rejoin if every collision of hard spheres 5 Å across did so, and at most kT/h. A barrier to rejoining, a change of spin or the need to line up makes the real rate lower, perhaps by powers of ten. It's the forward rate alone, in the high-pressure limit, so a small molecule at a reactor's pressure can be far slower, and a surface far faster. The rates aren't checked against measurements, and an error of 10 kJ/mol changes one 8-fold at 300 °C. The methods share their entropies, whose error can be tenfold too, and isn't in the spread.", "200 °C": "In every method it's at the cap that kT/h sets, 10^13.0 per s, so the energies don't limit it.", "300 °C": "In every method it's at the cap that kT/h sets, 10^13.1 per s, so the energies don't limit it.", "400 °C": "In every method it's at the cap that kT/h sets, 10^13.1 per s, so the energies don't limit it."}, "species": [{"species": "[ZrEt4]2", "name": "tetraethylzirconium dimer", "formula": "C16H40Zr2", "spin": "singlet", "starts_relaxed": {"by the learned potential": 88, "by DFT, until clearly higher": 4}, "in_PBE0-D3(BJ)": {"bonds_to_the_centre": [{"ligand": "Et", "count": 2, "distances_Å": {"Zr–C": 2.246}, "bond_order": 0.81, "relaxed_force_constant_N_per_m": 147, "ligand's_intrinsic_charge_e": -0.36}, {"ligand": "Et", "count": 1, "binds": "bridging", "distances_Å": {"Zr–C": [2.266, 2.986]}, "sum_of_those_bonds'_orders": 0.78, "ligand's_intrinsic_charge_e": -0.28}, {"ligand": "Et", "count": 1, "distances_Å": {"Zr–C": 2.233}, "bond_order": 0.83, "relaxed_force_constant_N_per_m": 157, "ligand's_intrinsic_charge_e": -0.36}, {"ligand": "Et", "count": 1, "distances_Å": {"Zr–C": 2.315}, "bond_order": 0.73, "relaxed_force_constant_N_per_m": 140, "ligand's_intrinsic_charge_e": -0.41}, {"ligand": "Et", "count": 1, "binds": "bridging", "distances_Å": {"Zr–C": [2.408, 2.423]}, "sum_of_those_bonds'_orders": 0.87, "ligand's_intrinsic_charge_e": -0.24}, {"ligand": "Et", "count": 1, "distances_Å": {"Zr–C": 2.269}, "bond_order": 0.79, "relaxed_force_constant_N_per_m": 135, "ligand's_intrinsic_charge_e": -0.37}, {"ligand": "Et", "count": 1, "binds": "bridging", "distances_Å": {"Zr–C": [2.32, 2.514]}, "sum_of_those_bonds'_orders": 0.92, "ligand's_intrinsic_charge_e": -0.25}], "angles_degrees": {"C–Zr–C": [76, 77, 90, 91, 98, 104, 108, 125, 127, 152]}, "distance_between_the_centres_Å": 3.097, "bond_order_between_the_centres": 0.15, "centre's_charge_e": {"intrinsic": 1.26, "Bader": 2.15}, "dipole_moment_D": 1.67, "highest_filled_level_eV": -6.15, "orbital_gap_eV": 5.04, "zero_point_energy_kJ_per_mol": 1342.3, "entropy_at_298_K_J_per_mol_K": 829, "strongest_harmonic_infrared_bands_[cm⁻¹,km/mol]": [[3017, 330], [3066, 100], [3073, 121], [3085, 74], [3099, 144]], "atoms_Å": "Zr 0.000 0.000 0.000; C -0.872 0.372 -5.329; C -0.401 -0.728 -4.392; H -0.031 0.891 -5.795; H -1.457 1.129 -4.797; H -1.507 0.001 -6.141; H -1.258 -1.280 -3.988; H 0.172 -1.481 -4.967; C -1.740 -1.978 0.045; C -0.599 -1.960 -0.966; H -1.694 -1.183 0.842; H -2.710 -1.812 -0.422; H -1.786 -2.892 0.637; H -0.974 -2.116 -1.976; H 0.134 -2.733 -0.740; C 1.519 -3.707 -3.234; C 2.144 -2.457 -2.626; H 2.157 -4.591 -3.137; H 0.566 -3.949 -2.757; H 1.315 -3.579 -4.301; H 3.108 -2.244 -3.122; H 2.390 -2.623 -1.569; C -0.722 1.350 2.910; C -1.257 1.261 1.480; H -0.711 0.374 3.401; H -1.317 2.017 3.543; H 0.307 1.721 2.944; H -1.303 2.272 1.051; H -2.302 0.928 1.507; Zr 1.184 -0.451 -2.826; C 2.397 2.175 -4.385; C 2.547 0.666 -4.221; H 2.632 2.708 -3.458; H 3.054 2.589 -5.157; H 1.376 2.455 -4.658; H 2.361 0.164 -5.183; H 3.585 0.415 -3.959; C 1.997 1.813 0.113; C 2.130 0.673 -0.899; H 1.978 2.788 -0.374; H 2.802 1.806 0.847; H 1.075 1.826 0.744; H 2.404 1.156 -1.859; H 2.966 0.020 -0.645; C 0.788 -2.098 2.254; C 1.476 -1.095 1.329; H -0.086 -1.677 2.763; H 1.452 -2.466 3.043; H 0.442 -2.976 1.702; H 1.965 -0.319 1.936; H 2.276 -1.592 0.774; C -2.034 0.924 -1.884; C -0.534 1.157 -1.939; H -2.348 0.235 -2.668; H -2.615 1.846 -1.970; H -2.357 0.481 -0.929; H -0.278 1.988 -1.247; H -0.249 1.560 -2.918"}}, {"species": "ZrEt4", "name": "tetraethylzirconium", "formula": "C8H20Zr", "spin": "singlet", "starts_relaxed": {"by the learned potential": 32, "by DFT, until clearly higher": 3}, "in_PBE0-D3(BJ)": {"bonds_to_the_centre": [{"ligand": "Et", "count": 4, "distances_Å": {"Zr–C": 2.226}, "bond_order": 0.85, "relaxed_force_constant_N_per_m": 173, "ligand's_intrinsic_charge_e": -0.37}], "angles_degrees": {"C–Zr–C": [107, 110, 111]}, "centre's_charge_e": {"intrinsic": 1.46, "Bader": 2.18}, "dipole_moment_D": 0.13, "highest_filled_level_eV": -6.7, "orbital_gap_eV": 5.97, "zero_point_energy_kJ_per_mol": 660.4, "entropy_at_298_K_J_per_mol_K": 563, "strongest_harmonic_infrared_bands_[cm⁻¹,km/mol]": [[517, 74], [3014, 88], [3019, 99], [3072, 141], [3092, 122]], "atoms_Å": "Zr 0.000 0.000 0.000; C -2.932 0.388 1.115; C -2.007 0.963 0.045; H -3.157 -0.667 0.933; H -2.485 0.448 2.113; H -3.892 0.910 1.174; H -1.836 2.035 0.226; H -2.469 0.894 -0.949; C 0.646 1.942 2.470; C 1.296 0.909 1.552; H 1.312 2.277 3.271; H 0.340 2.834 1.917; H -0.253 1.549 2.954; H 1.650 0.045 2.138; H 2.192 1.325 1.071; C -0.077 0.450 -3.135; C 0.921 0.163 -2.014; H -0.560 1.422 -3.009; H 0.387 0.453 -4.127; H -0.877 -0.297 -3.167; H 1.425 -0.800 -2.189; H 1.719 0.918 -1.999; C -1.174 -2.732 -0.696; C -0.290 -2.166 0.416; H -1.453 -3.778 -0.529; H -2.114 -2.178 -0.797; H -0.676 -2.692 -1.669; H 0.658 -2.713 0.477; H -0.777 -2.279 1.394"}}], "notes_on_the_results": {"remarks": ["The dimer is bridged by 3 Et."]}, "run_times": ["search over shapes, conformers and spins, with the learned potential OrbMol-v2, 2 runs (29 to 58 atoms): 214 to 2,461 s each on 4 vCPUs (AMD EPYC).", "PBE0-D3(BJ) relaxations and vibrations, in the DFT code (58 atoms): 2,403 s on 32 vCPUs (AMD EPYC).", "single points in four functionals, with PBE0's charges and bond orders, in the DFT code (58 atoms): 434 s on 32 vCPUs (AMD EPYC).", "PBE0-D3(BJ) relaxations and vibrations, in the DFT code (29 atoms): 427 s on 16 vCPUs (AMD EPYC).", "single points in four functionals, with PBE0's charges and bond orders, in the DFT code (29 atoms): 146 s on 16 vCPUs (AMD EPYC).", "PBE0 single points without and with spin–orbit coupling, in the DFT code (58 atoms): 82 s on 16 vCPUs (AMD EPYC).", "PBE0 single points without and with spin–orbit coupling, in the DFT code (29 atoms): 24 s on 8 vCPUs (AMD EPYC)."]}